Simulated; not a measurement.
{"material": "amorphous Y₉₃Hf₇ oxide", "family": "amorphous high-κ oxides", "design": {"base": "Y", "second": "Hf", "second_percent": 7, "third": null, "third_percent": 0, "fourth": null, "fourth_percent": 0, "nitrogen": 0}, "nominal_atomic_percent": {"Hf": 2.76, "O": 60.55, "Y": 36.69}, "method": "One cell of this glass, which learned potentials quenched from the melt and DFT then relaxed. One cell's values scatter about the glass's. Springs kept the hot anions from pairing. So fast a quench leaves more disorder than a real glass has, and the composition may really crystallise or unmix. VASP then calculated the cells in r²SCAN+rVV10 at one k-point, without spin. A cell counts as relaxed if no force is over 0.15 eV/Å. A learned potential proposes how the ions follow a strain or a field, and directions in which it slides are pinned. That can leave one cell's modulus a fifth too high. The moduli are Voigt's averages, an upper bound. Neighbours are counted within 1.32 times the cation's usual distance to its three nearest anions, and their means are over the cations. The mean bond length averages each kind of bond's median. The formation energy is from the elements' crystals and molecules, whose runs had their own cutoff and k-meshes, with no correction. The electrons' responses are plain r²SCAN's. The spectrum is of independent electrons on a finer mesh, with the empty bands raised by HSE06's shift. Tauc's line is fitted where α is 30,000 to 200,000 per cm, and no gap is given where it ends well below the cells' lowest transitions. The index is at 633 nm, from ε∞ in a finite field, with that spectrum's dispersion.", "check_against_measurements": {"summary": "Against measurements on dense films and bulk glasses of oxides and oxynitrides, this method's mean error, and its root-mean-square error in a change, were: density 1% low and 5% (45 cases); Young's modulus 18% low and 21% (29 cases); index 1% high and 3% (34 cases); dielectric constant κ 3% low and 37% (76 cases); Tauc gap 13% low and 23% (31 cases, and 1 with no value). Over amorphous materials of all sorts, they were 1% high and 2% for 50 bond lengths, and 1% high and 13% for 53 coordination numbers. No formation energy or thermal conductivity was compared.", "properties": {"density": {"bar": "met", "least_change_taken_as_resolved": "12%"}, "Young's modulus": {"bar": "missed, with an error in a change of 21% (23% among films), against a bar of 11% and 64% for predicting no change", "least_change_taken_as_resolved": "26%"}, "refractive index": {"bar": "missed, with an error in a change of 4.1% among films, against a bar of 3.5% and 19% for predicting no change", "least_change_taken_as_resolved": "7%"}, "dielectric constant κ": {"bar": "missed, with an error in a change of 37% (45% among films), against a bar of 15% and 90% for predicting no change", "least_change_taken_as_resolved": "57%"}, "Tauc gap": {"bar": "missed, with an error in a change of 23%, against a bar of 9% and 39% for predicting no change", "least_change_taken_as_resolved": "26%"}, "mean bond length": {"bar": "missed, with an error in a change of 2.7% among films, against a bar of 2% and 22% for predicting no change", "least_change_taken_as_resolved": "4%"}, "mean coordination number": {"bar": "missed, with an error in a change of 13% (15% among films), against a bar of 10% and 69% for predicting no change", "least_change_taken_as_resolved": "17%"}}}, "atoms_in_the_cell": {"Hf": 3, "O": 60, "Y": 36}, "density_g_per_cm3": 5.497, "youngs_modulus_gpa": 126.967, "mean_coordination": 6.103, "mean_bond_length_angstrom": 2.285, "formation_energy_ev_per_atom": -3.816, "static_dielectric_constant": 18.275, "refractive_index": 2.001, "tauc_gap_ev": 5.402, "bulk_modulus_gpa": 118.628, "shear_modulus_gpa": 48.035, "electronic_dielectric_constant": 3.889, "hse06_gap_between_levels_at_gamma_ev": 5.215, "failures": [], "structure_from_the_learned_potential": {"cubic_cell_side_angstrom": 11.224, "positions_angstrom": {"Hf": [[7.733, 7.39, 4.928], [8.866, 1.706, 10.033], [9.335, 2.19, 4.08]], "O": [[10.518, 9.865, 3.656], [5.97, 6.9, 8.737], [2.781, 3.836, 2.674], [8.792, 6.097, 9.46], [4.467, 0.876, 10.358], [5.436, 0.842, 1.635], [9.064, 6.102, 1.09], [10.133, 0.623, 8.823], [9.969, 9.15, 0.521], [7.395, 10.993, 6.604], [10.421, 3.944, 4.586], [7.491, 9.132, 3.72], [2.651, 3.687, 11.005], [2.646, 9.125, 9.779], [4.683, 4.705, 5.297], [8.542, 9.003, 9.073], [0.3, 4.91, 1.025], [7.636, 5.61, 6.044], [8.672, 8.474, 6.412], [0.061, 9.109, 7.031], [0.335, 7.663, 9.597], [1.744, 0.403, 9.882], [3.051, 6.631, 0.567], [3.957, 7.247, 3.305], [7.173, 0.954, 9.299], [10.686, 2.461, 10.89], [5.826, 7.9, 5.982], [4.88, 10.07, 3.79], [9.519, 7.019, 4.108], [1.004, 6.639, 3.379], [5.459, 4.227, 10.767], [11.127, 1.866, 3.009], [10.939, 6.12, 6.741], [8.111, 2.797, 5.635], [8.466, 3.25, 8.524], [1.369, 9.912, 1.255], [10.305, 0.952, 5.452], [5.529, 3.918, 7.852], [2.404, 1.135, 1.919], [8.03, 3.481, 11.192], [2.799, 6.845, 6.138], [6.801, 6.299, 3.397], [0.33, 4.562, 9.297], [5.626, 3.706, 2.408], [0.028, 3.087, 7.121], [2.953, 6.247, 8.769], [4.242, 9.138, 0.959], [5.412, 9.635, 9.359], [8.344, 3.648, 2.895], [2.592, 2.982, 8.076], [6.098, 6.841, 0.539], [5.59, 1.965, 4.836], [2.621, 1.331, 4.762], [4.757, 1.298, 7.618], [3.29, 9.584, 7.004], [1.907, 9.202, 4.069], [8.33, 0.649, 0.458], [7.206, 9.326, 0.941], [8.097, 0.82, 3.229], [2.152, 4.04, 5.591]], "Y": [[8.927, 10.135, 2.171], [0.693, 2.202, 9.038], [3.652, 10.916, 8.614], [7.153, 5.236, 1.501], [4.491, 7.78, 10.348], [6.558, 11.08, 4.533], [9.889, 4.629, 10.762], [0.002, 8.164, 4.839], [8.387, 7.889, 10.993], [5.779, 8.355, 2.374], [1.518, 5.891, 10.488], [4.095, 1.935, 3.073], [2.834, 5.533, 4.222], [3.897, 2.698, 6.201], [1.145, 2.869, 1.298], [6.324, 10.942, 10.918], [9.888, 7.489, 8.073], [1.947, 8.158, 7.891], [6.629, 4.183, 4.53], [4.849, 6.091, 7.021], [1.09, 11.063, 3.283], [3.806, 8.771, 5.093], [9.667, 10.695, 6.931], [3.186, 10.994, 0.497], [6.926, 4.871, 9.292], [4.212, 2.871, 9.534], [0.804, 2.456, 5.2], [7.174, 2.14, 1.64], [6.787, 8.968, 7.771], [4.056, 4.768, 1.098], [9.468, 4.309, 6.676], [0.393, 9.774, 10.478], [2.316, 8.078, 2.112], [1.463, 4.931, 7.399], [6.865, 1.856, 7.353], [10.368, 5.479, 2.9]]}}, "structure_relaxed_by_dft": {"cubic_cell_side_angstrom": 11.236, "positions_angstrom": {"Hf": [[7.737, 7.402, 4.932], [8.879, 1.711, 10.033], [9.347, 2.196, 4.091]], "O": [[10.523, 9.875, 3.666], [5.977, 6.91, 8.736], [2.786, 3.837, 2.673], [8.806, 6.107, 9.466], [4.477, 0.864, 10.374], [5.456, 0.842, 1.646], [9.071, 6.112, 1.087], [10.149, 0.618, 8.832], [9.976, 9.181, 0.51], [7.401, 11.002, 6.606], [10.431, 3.95, 4.605], [7.499, 9.142, 3.729], [2.65, 3.68, 11.014], [2.644, 9.143, 9.793], [4.681, 4.713, 5.292], [8.542, 9.016, 9.082], [0.297, 4.909, 1.025], [7.629, 5.623, 6.06], [8.684, 8.482, 6.419], [0.07, 9.124, 7.039], [0.331, 7.675, 9.607], [1.748, 0.418, 9.916], [3.056, 6.633, 0.574], [3.957, 7.26, 3.316], [7.175, 0.962, 9.305], [10.691, 2.464, 10.9], [5.837, 7.914, 5.972], [4.884, 10.08, 3.791], [9.529, 7.016, 4.115], [1.004, 6.647, 3.378], [5.456, 4.233, 10.767], [11.139, 1.875, 3.015], [10.968, 6.142, 6.754], [8.124, 2.81, 5.643], [8.49, 3.255, 8.538], [1.362, 9.923, 1.261], [10.312, 0.96, 5.463], [5.548, 3.909, 7.852], [2.411, 1.134, 1.933], [8.03, 3.493, 11.197], [2.809, 6.852, 6.142], [6.802, 6.311, 3.405], [0.336, 4.564, 9.313], [5.641, 3.709, 2.405], [0.028, 3.1, 7.131], [2.955, 6.259, 8.79], [4.237, 9.144, 0.964], [5.42, 9.636, 9.377], [8.359, 3.659, 2.902], [2.596, 2.984, 8.085], [6.101, 6.849, 0.533], [5.606, 1.974, 4.848], [2.632, 1.34, 4.775], [4.759, 1.295, 7.636], [3.326, 9.559, 7.033], [1.904, 9.212, 4.079], [8.34, 0.659, 0.454], [7.218, 9.336, 0.949], [8.112, 0.824, 3.236], [2.155, 4.044, 5.597]], "Y": [[8.934, 10.154, 2.172], [0.693, 2.211, 9.049], [3.661, 10.919, 8.635], [7.159, 5.247, 1.507], [4.491, 7.782, 10.356], [6.57, 11.087, 4.533], [9.897, 4.633, 10.77], [11.235, 8.166, 4.845], [8.402, 7.903, 11.006], [5.782, 8.361, 2.379], [1.515, 5.9, 10.51], [4.109, 1.935, 3.077], [2.832, 5.54, 4.226], [3.896, 2.698, 6.209], [1.147, 2.862, 1.298], [6.341, 10.952, 10.931], [9.894, 7.506, 8.083], [1.947, 8.158, 7.9], [6.633, 4.191, 4.538], [4.876, 6.103, 7.009], [1.085, 11.073, 3.287], [3.807, 8.78, 5.097], [9.676, 10.704, 6.933], [3.183, 11.008, 0.499], [6.934, 4.877, 9.301], [4.223, 2.857, 9.54], [0.803, 2.461, 5.203], [7.193, 2.146, 1.641], [6.786, 8.982, 7.775], [4.055, 4.761, 1.091], [9.483, 4.322, 6.684], [0.392, 9.799, 10.482], [2.318, 8.088, 2.112], [1.471, 4.933, 7.412], [6.87, 1.863, 7.354], [10.374, 5.474, 2.905]]}}, "run_times": ["melt and quench on the learned potential PET-MAD-S 1.6 (with VASP's single points, to correct its pressure), 6 runs (99 to 101 atoms): 5,969 to 13,227 s each on 4 vCPUs (AMD EPYC).", "r²SCAN+rVV10 relaxation in VASP, 6 runs (99 to 101 atoms): 401 to 1,537 s each on 16 vCPUs (AMD EPYC, Intel Xeon).", "r²SCAN response to a field in VASP, 4 runs (99 to 101 atoms): 1,137 to 1,834 s each on 16 vCPUs (AMD EPYC, Intel Xeon).", "r²SCAN+rVV10 force constants in VASP, 4 runs (99 to 101 atoms): 628 to 1,070 s each on 16 vCPUs (AMD EPYC).", "r²SCAN+rVV10 elastic constants in VASP, 6 runs (99 to 101 atoms): 785 to 1,728 s each on 16 vCPUs (AMD EPYC, Intel Xeon).", "HSE06 levels in VASP, 4 runs (99 to 101 atoms): 307 to 509 s each on 16 vCPUs (AMD EPYC, Intel Xeon).", "r²SCAN optical spectrum in VASP, 4 runs (99 to 101 atoms): 709 to 1,330 s each on 16 vCPUs (AMD EPYC)."]}